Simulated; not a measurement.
{"formula": "Bi4AuTe7", "space_group": "P-3m1", "property": "Bader charges", "method": {"name": "r²SCAN+rVV10, with Bader's analysis of the density", "program": "our DFT code", "known_error": "In our tests on over 100 crystals, our DFT code's and VASP's mean charges of an element differed by 0.01 e in the median, and by about 0.3 e at most, in perchlorates, where our DFT code's match a calculation with all the electrons."}, "notes": ["Sites are numbered by element in the order of the structure's list, and are given only where an element's atoms differ by 0.05 e or more.", "A Bader charge is not an oxidation state: in a salt it's usually smaller, and in an alloy it also counts how the atoms share the space.", "Our own script averages the atoms' charges, and gives any maximum of the density on a bond between two like atoms of a non-metal or metalloid to those atoms.", "Electrons between the atoms, as in an electride, count as an atom's unless the density has a maximum there.", "The values leave out spin–orbit coupling."], "values": {"mean_charges_e": {"Bi": 0.73, "Au": -0.14, "Te": -0.4}, "charges_of_unlike_sites_e": {"Bi1": 0.7, "Bi2": 0.76, "Te1": -0.67, "Te2": -0.39, "Te3": -0.42, "Te4": -0.23}, "mean_basin_volumes_Å3": {"Bi": 27.1, "Au": 23.4, "Te": 37.3}}, "structure": {"cell": {"a": 4.348, "c": 23.985}, "sites": [["Bi", "2d", "1/3", "2/3", 0.146], ["Bi", "2d", "1/3", "2/3", 0.414], ["Au", "1a", 0, 0, 0], ["Te", "1b", 0, 0, 0.5], ["Te", "2c", 0, 0, 0.2193], ["Te", "2d", "1/3", "2/3", 0.6586], ["Te", "2d", "1/3", "2/3", 0.9377]], "relaxed_in": "r²SCAN+rVV10", "starting_structure": "a calculated one from the Alexandria database"}, "ground_state": {"method": "r²SCAN+rVV10", "program": "our DFT code", "energy_above_hull_meV_per_atom": 55, "magnetic_order": "none"}, "notes_on_the_results": {"notes": ["The remaining notes are on the crystal's structure and ground state.", "The ground state's Fermi level lies about 0.1 eV below a gap of about 0.6 eV, with 1 hole between them for every 12 atoms."]}, "run_times": {"this_property": ["Our DFT code, r²SCAN+rVV10 single point with Bader charges (12 atoms, 288 k-points): 27 s on 16 vCPUs (Intel Xeon)."]}}